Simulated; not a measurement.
{"formula": "BaNi3Sb2", "space_group": "C2/m", "property": "electric field gradients and quadrupole couplings", "method": {"name": "r²SCAN", "program": "our DFT code", "known_error": "In our tests on 74 crystals, 83 quadrupole couplings of various elements lay typically 10% from the measured ones, and within 25% four times in five, though small ones can be far off."}, "notes": ["The gradients are for atoms at rest. Vzz is the tensor's principal value of largest size. A coupling is the size of eQVzz/h, for the isotope's tabulated quadrupole moment Q (Stone, IAEA, INDC(NDS)-0833, 2021). A site's number counts its element's sites in the structure's order.", "Spin–orbit coupling is left out, which can move the gradients at and beside Sb. In our tests it moved some heavy elements' by next to nothing, and Bi's in Bi₂Se₃ by over half."], "caution": "Some of these results are doubtful; see the notes after them.", "values": {"sites": {"Ba": {"Vzz_1e21_V_per_m2": -6.13, "asymmetry": 0.3, "isotope": "137Ba", "quadrupole_coupling_size_MHz": 35.0, "highest_NQR_line_MHz": 17.8}, "Ni1": {"Vzz_1e21_V_per_m2": -0.93, "asymmetry": 0.05, "isotope": "61Ni", "quadrupole_coupling_size_MHz": 3.66, "highest_NQR_line_MHz": 1.83}, "Ni2": {"Vzz_1e21_V_per_m2": -1.3, "asymmetry": 0.63, "isotope": "61Ni", "quadrupole_coupling_size_MHz": 5.09, "highest_NQR_line_MHz": 2.71}, "Ni3": {"Vzz_1e21_V_per_m2": -2.33, "asymmetry": 0.46, "isotope": "61Ni", "quadrupole_coupling_size_MHz": 9.11, "highest_NQR_line_MHz": 4.71}, "Sb1": {"Vzz_1e21_V_per_m2": -2.57, "asymmetry": 0.38, "Vzz_axis": "at 60° to its shortest bond (to Ni)", "isotope": "121Sb", "quadrupole_coupling_size_MHz": 33.7, "highest_NQR_line_MHz": 9.84}, "Sb2": {"Vzz_1e21_V_per_m2": 18.8, "asymmetry": 0.01, "Vzz_axis": "at 66° to its shortest bond (to Ni)", "isotope": "121Sb", "quadrupole_coupling_size_MHz": 247, "highest_NQR_line_MHz": 74.2}}}, "structure": {"cell": {"a": 16.492, "b": 4.251, "c": 7.881, "beta": 113.98}, "sites": [["Ba", "4i", 0.1488, 0, 0.0724], ["Ni", "4i", 0.0259, 0, 0.3857], ["Ni", "4i", 0.3053, 0, 0.5351], ["Ni", "4i", 0.4177, 0, 0.3893], ["Sb", "4i", 0.1798, 0, 0.6423], ["Sb", "4i", 0.4709, 0, 0.7629]], "relaxed_in": "r²SCAN", "starting_structure": "a calculated one from the Alexandria database"}, "ground_state": {"method": "r²SCAN", "program": "our DFT code", "energy_above_hull_meV_per_atom": 63, "magnetic_order": "none"}, "notes_on_the_results": {"notes": ["By Löwdin's projections, Sb1's p orbital along the axis of Vzz holds 1.27 electrons, and the two across it 1.24 each on average; Sb2's p orbital along the axis of Vzz holds 1.14 electrons, and the two across it 1.29 each on average. These counts move charge from anions to cations, so they compare only between sites with like neighbours, and to about 0.03 electron. In our tests an imbalance of under 0.2 electron followed the gradient poorly.", "The gradient at Ni1, Ni2 and Ni3 is less sure than the known error says. In our repeats of gradients over 0.3 × 10²¹ V/m² that passed our other checks, our DFT code's and VASP's sizes differed by over a quarter at 17 of 48 sites of Ni and 12 of 44 of Ir, against 4% of all others.", "At Ba, Ni1, Ni2 and Ni3, a coarser mesh of k-points may change the gradient by up to a quarter, or by 0.04 × 10²¹ V/m² where it is small."]}, "run_times": {"this_property": ["Our DFT code, r²SCAN single point with electric field gradients, 2 runs (12 atoms): 12 s (384 k-points) and 40 s (864 k-points) on 16 vCPUs.", "Our DFT code, r²SCAN single point (12 atoms, 384 k-points): 32 s on 16 vCPUs (AMD EPYC).", "Together these used 22 vCPU-minutes."]}}